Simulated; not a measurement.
{"formula": "AlZrSbO6", "space_group": "P4_2nm", "property": "Mössbauer parameters", "of": {"nucleus": "121Sb"}, "method": {"name": "r²SCAN", "program": "dft", "known_error": "In our tests its isomer shifts missed 16 measured ones by 0.5 mm/s on average, and its quadrupole couplings missed 83 measured ones of various elements, three of them Sb's, by 10% in the median."}, "notes": ["The parameters are for atoms at rest. Velocities are for the γ ray of 37.13 keV. The coupling is eQVzz, for the ground level's tabulated quadrupole moment Q of −543 mb (Stone, IAEA, INDC(NDS)-0833, 2021).", "The isomer shift is against InSb, from the density at the nucleus by a straight line that is fitted to the measured shifts of 16 sites. In our tests that line put InSb itself at +0.47 mm/s, and not at zero. How well it ranks similar crystals hasn't been tested.", "Spin–orbit coupling is left out, which can move the gradients at and beside Sb. In our tests it moved some heavy elements' by next to nothing, and Bi's in Bi₂Se₃ by over half.", "The remaining notes are on the crystal's structure and ground state.", "The gap in r²SCAN is typically 20 to 30% too narrow, by our tests."], "structure": {"cell": {"a": 4.658, "c": 9.209}, "sites": [["Al", "2a", 0, 0, 0], ["Zr", "2a", 0, 0, 0.3315], ["Sb", "2a", 0, 0, 0.6663], ["O", "4c", 0.1839, 0.1839, 0.8373], ["O", "4c", 0.1973, 0.1973, 0.1557], ["O", "4c", 0.2049, 0.2049, 0.5073]], "relaxed_in": "r²SCAN", "starting_structure": "a calculated one from the Alexandria database"}, "values": {"sites": {"Sb": {"isomer_shift_mm_per_s": 8.43, "quadrupole_coupling_mm_per_s": 2.0, "Vzz_1e21_V_per_m2": -4.57, "asymmetry": 0.24, "Vzz_axis": "along c"}}}, "ground_state": {"method": "r²SCAN", "program": "dft", "energy_above_hull_meV_per_atom": 60, "magnetic_order": "none"}, "notes_on_the_results": {"notes": ["By Löwdin's projections, Sb's valence shell holds 0.97 s and 1.74 p electrons, of which the p orbital along the axis of Vzz holds 0.58 electrons, and the two across it 0.58 each on average. These counts move charge from anions to cations, so they compare only between sites with like neighbours, and to about 0.03 electron. In our tests an imbalance of under 0.2 electron followed the gradient poorly. In a few test crystals an s electron was worth about −19 mm/s of shift, and a p electron +1."]}, "run_times": {"this_property": ["r²SCAN single point with electric field gradients (18 atoms, 192 k-points): 15 s on 4 vCPUs (AMD EPYC).", "r²SCAN single point (18 atoms, 192 k-points): 21 s on 4 vCPUs (AMD EPYC).", "Together these used 2.4 vCPU-minutes."]}}